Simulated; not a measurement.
{"formula": "BiMn2I8", "space_group": "C2/m", "property": "Bader charges", "method": {"name": "r²SCAN+U+rVV10 (U = 1.7 eV on Mn), with Bader's analysis of the density", "program": "our DFT code", "known_error": "In our tests on over 100 crystals, our DFT code's and VASP's mean charges of an element differed by 0.01 e in the median, and by about 0.3 e at most, in perchlorates, where our DFT code's match a calculation with all the electrons."}, "notes": ["Sites are numbered by element in the order of the structure's list, and are given only where an element's atoms differ by 0.05 e or more.", "A Bader charge is not an oxidation state: in a salt it's usually smaller, and in an alloy it also counts how the atoms share the space.", "Our own script averages the atoms' charges, and gives any maximum of the density on a bond between two like atoms of a non-metal or metalloid to those atoms.", "The values leave out spin–orbit coupling.", "The remaining notes are on the crystal's structure and ground state.", "In our tests on five chlorides and bromides, the gap in r²SCAN with a U was up to 1.5 eV too narrow.", "With spin–orbit coupling a gap in r²SCAN+U+rVV10 is usually too narrow, so it needn't be nearer the real one than the gap without.", "r²SCAN+U+rVV10 can choose the wrong magnetic order, or give one to a crystal that really has none."], "caution": "The crystal's structure or ground state is in some doubt; see the notes after the results.", "values": {"mean_charges_e": {"Bi": 1.19, "Mn": 1.15, "I": -0.44}, "charges_of_unlike_sites_e": {"I1": -0.48, "I2": -0.31, "I3": -0.48}, "mean_basin_volumes_Å3": {"Bi": 24.5, "Mn": 16.3, "I": 51.2}}, "structure": {"cell": {"a": 12.156, "b": 11.495, "c": 7.001, "beta": 99.95}, "sites": [["Bi", "2a", 0, 0, 0], ["Mn", "4i", 0.2199, 0, 0.6655], ["I", "4i", 0.2275, 0, 0.2811], ["I", "4i", 0.4423, 0, 0.7736], ["I", "8j", 0.1074, 0.1865, 0.7746]], "relaxed_in": "r²SCAN+U+rVV10 (U = 1.7 eV on Mn)", "starting_structure": "a calculated one from the Alexandria database"}, "ground_state": {"method": "r²SCAN+U+rVV10", "program": "our DFT code", "energy_above_hull_meV_per_atom": 115, "magnetic_order": "antiferromagnetic"}, "notes_on_the_results": {"notes": ["The basins leave out 3% of the cell, where the density is under 0.001 electrons per bohr³.", "The remaining notes are on the crystal's structure and ground state.", "The ground state's band edges weren't searched for again with spin–orbit coupling, so its gap with that may be too wide."]}, "run_times": {"this_property": ["Our DFT code, r²SCAN+U+rVV10 single point with Bader charges (22 atoms, 45 k-points, spin-polarised): 1.8 min on 16 vCPUs (Intel Xeon)."]}}